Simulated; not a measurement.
{"formula": "CsPb(CO3)F", "space_group": "P-6m2", "property": "electronic permittivity and Born charges", "method": {"name": "HSE06 perturbation theory, with the ions held, on the structure from r²SCAN", "program": "dft", "known_error": "In our tests of HSE06 on 19 crystals without moments, the electronic permittivity was typically 2% from the measured one, and at worst 35% too low."}, "notes": ["The indices and the reflectance, at normal incidence, hold well below the gap and above the vibrations, and the polarisability is by Clausius and Mossotti's relation. A single permittivity is a mean over directions, and the single index and the reflectance follow from the mean electronic permittivity. The principal indices are listed lowest first, and the birefringence is their spread.", "Tensors have x along a and y in the plane of a and b, and a Born tensor is that of the atom at its site's listed position, with a row for each direction of the field.", "The values leave out spin–orbit coupling.", "The remaining notes are on the crystal's structure and ground state.", "The gap in r²SCAN is typically 20 to 30% too narrow, by our tests.", "With spin–orbit coupling a gap in r²SCAN is usually too narrow, so it needn't be nearer the real one than the gap without."], "caution": "Some of these results are doubtful; see the notes after them.", "values": {"electronic_permittivity": 3.02, "refractive_index": 1.74, "principal_refractive_indices": [1.65, 1.781, 1.781], "birefringence": 0.13, "reflectance_below_the_gap": 0.073, "electronic_polarisability_Å3_per_formula_unit": 12.2, "electronic_permittivity_tensor": [[3.17, 0, 0], [0, 3.17, 0], [0, 0, 2.72]], "born_charges_e": [{"site": "Cs", "mean": 1.38, "tensor": [[1.28, 0, 0], [0, 1.28, 0], [0, 0, 1.57]]}, {"site": "Pb", "mean": 3.41, "tensor": [[3.55, 0, 0], [0, 3.55, 0], [0, 0, 3.13]]}, {"site": "C", "mean": 2.04, "tensor": [[2.99, 0, 0], [0, 2.99, 0], [0, 0, 0.13]]}, {"site": "O", "mean": -1.77, "tensor": [[-2.37, 0.07, 0], [0.07, -2.29, 0], [0, 0, -0.65]]}, {"site": "F", "mean": -1.53, "tensor": [[-0.85, 0, 0], [0, -0.85, 0], [0, 0, -2.88]]}]}, "structure": {"cell": {"a": 5.414, "c": 4.985}, "sites": [["Cs", "1a", 0, 0, 0], ["Pb", "1d", "1/3", "2/3", 0.5], ["C", "1f", "2/3", "1/3", 0.5], ["O", "3k", 0.8041, 0.1959, 0.5], ["F", "1c", "1/3", "2/3", 0]], "relaxed_in": "r²SCAN", "starting_structure": "a measured one from the Crystallography Open Database"}, "ground_state": {"method": "r²SCAN", "program": "dft", "energy_above_hull_meV_per_atom": 0, "magnetic_order": "none"}, "notes_on_the_results": {"notes": ["The structure's stability wasn't tested in HSE06. In r²SCAN a vibration at Γ is imaginary, at 98i cm⁻¹."]}, "run_times": {"this_property": ["HSE06 single point (7 atoms, 3×3×3 k-mesh): 8 s on 16 vCPUs (AMD EPYC).", "HSE06 DFPT permittivity and Born charges with their ground state (7 atoms, 3×3×3 k-mesh, further k-points of its own for the field's response): 41 s on 16 vCPUs (AMD EPYC).", "Together these used 13 vCPU-minutes."]}}